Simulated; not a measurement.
{"formula": "C15H11MnN12", "space_group": "P-1", "property": "magnetic ground state among collinear orders", "method": {"name": "r²SCAN+rVV10", "program": "dft", "known_error": "On insulators without a U in our tests, it told rightly whether a magnet has a net moment or is an antiferromagnet in 124 of 135, missed measured ordered moments by 0.4 μB on average, and gave an order to 9 of 22 that really have none. Its competing phases and elements may have used any of our builds. Put on one zero, their energies agreed within 0.13 meV per atom in nine of ten, but about one magnetic run in fifty ended in another state."}, "notes": ["The moments are spins alone, and a site's is that within a sphere whose radius is about 0.4 of its atom's shortest bond.", "A label such as N3 counts that element's sites, in the structure's order.", "r²SCAN makes azides too stable beside N₂. So an azide can seem stable though the real one would release energy by giving off N₂.", "Without a U, the gap in r²SCAN+rVV10 of a compound with moments on an open d shell can be several times too narrow."], "caution": "Some of these results are doubtful; see the notes after them.", "structure": {"cell": {"a": 8.422, "b": 8.689, "c": 11.94, "alpha": 95.63, "beta": 104.37, "gamma": 102.27}, "sites": [["Mn", "2i", 0.1405, 0.2279, 0.2364], ["C", "2i", 0.0038, 0.5091, 0.665], ["C", "2i", 0.1117, 0.4293, 0.6261], ["C", "2i", 0.1471, 0.5728, 0.3037], ["C", "2i", 0.1624, 0.7532, 0.6477], ["C", "2i", 0.2113, 0.7375, 0.3279], ["C", "2i", 0.2495, 0.518, 0.5974], ["C", "2i", 0.2753, 0.6825, 0.6077], ["C", "2i", 0.3537, 0.803, 0.2943], ["C", "2i", 0.3607, 0.5404, 0.2179], ["C", "2i", 0.3518, 0.6522, 0.9131], ["C", "2i", 0.4272, 0.1559, 0.1242], ["C", "2i", 0.4213, 0.5331, 0.8744], ["C", "2i", 0.4292, 0.7048, 0.2375], ["C", "2i", 0.4361, 0.4236, 0.1654], ["C", "2i", 0.4267, 0.8102, 0.9123], ["N", "2i", 0.0126, 0.7879, 0.9203], ["N", "2i", 0.0245, 0.2906, 0.0083], ["N", "2i", 0.0306, 0.6688, 0.6761], ["N", "2i", 0.0388, 0.0031, 0.2392], ["N", "2i", 0.0523, 0.3621, 0.9365], ["N", "2i", 0.1063, 0.0589, 0.8109], ["N", "2i", 0.2231, 0.4782, 0.2513], ["N", "2i", 0.2452, 0.1228, 0.8566], ["N", "2i", 0.237, 0.0899, 0.535], ["N", "2i", 0.2668, 0.1597, 0.4625], ["N", "2i", 0.3054, 0.2357, 0.3904], ["N", "2i", 0.3613, 0.2697, 0.1628], ["H", "2i", 0.0909, 0.3009, 0.6197], ["H", "2i", 0.1519, 0.8135, 0.372], ["H", "2i", 0.177, 0.8811, 0.6562], ["H", "2i", 0.2381, 0.6204, 0.9411], ["H", "2i", 0.3359, 0.4593, 0.5667], ["H", "2i", 0.36, 0.0341, 0.123], ["H", "2i", 0.3825, 0.7546, 0.5867], ["H", "2i", 0.3623, 0.4092, 0.8734], ["H", "2i", 0.372, 0.9054, 0.9378], ["H", "2i", 0.4063, 0.931, 0.3131], ["H", "2i", 0.4591, 0.245, 0.7887]], "relaxed_in": "r²SCAN+rVV10", "starting_structure": "a measured one from the Crystallography Open Database"}, "values": {"magnetic_order": "ferromagnetic", "kind_of_order_is_decided_in_this_method": false, "net_moment_μB_per_formula_unit": 4.0, "magnetisation_T": 0.11, "site_moments_μB": {"Mn": 3.28, "N3": 0.04, "N12": 0.03}, "list_of_orders": [{"order": "spins opposed in none of the Mn–Mn pairs at 6.18 Å, none at 7.86 Å, none at 7.95 Å and all at 8.32 Å", "energy_meV_per_magnetic_atom": -0.1}, {"order": "spins opposed in none of the Mn–Mn pairs at 6.18 Å, all at 7.86 Å, all at 7.95 Å and none at 8.32 Å", "energy_meV_per_magnetic_atom": -0.1}, {"order": "spins opposed in all of the Mn–Mn pairs at 6.18 Å, all at 7.86 Å, none at 7.95 Å and none at 8.32 Å", "energy_meV_per_magnetic_atom": -0.1}, {"order": "spins opposed in none of the Mn–Mn pairs at 6.18 Å, none at 7.86 Å, all at 7.95 Å and none at 8.32 Å", "energy_meV_per_magnetic_atom": -0.1}, {"order": "parallel spins", "energy_meV_per_magnetic_atom": 0}]}, "ground_state": {"method": "r²SCAN+rVV10", "program": "dft", "energy_above_hull_meV_per_atom": 303}, "notes_on_the_results": {"notes": ["By their coarse meshes of k-points, the list's energies can be several meV off.", "The lowest orders that were compared lie within 1 meV per magnetic atom of each other, so in this method the crystal would order only below about 10 K, if at all, unless other pairs of spins couple more strongly.", "Its volume ends 5% smaller than in the measured structure from which it began. The calculation leaves out thermal and zero-point expansion.", "The magnetic order is undecided, since the lowest states are too close to rank with confidence. One of them has opposed spins and no net moment, and the values are for another.", "No state is clearly lower than this one, of those found from 16 collinear starts. The list's distances and energies, per Mn, are from rougher runs with fewer k-points, on the structure relaxed from parallel spins. With the full k-points, and relaxed only where that promised a gain, the best other state lies 0.1 meV per Mn lower. That is so slight that parallel spins are shown by convention. The gap depends on the order: in r²SCAN+rVV10 and on the same k-points, another state, with opposed spins and no net moment, has a gap that is 0.06 eV wider. The list leaves out further states, from −0.1 up."]}}